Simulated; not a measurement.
{"formula": "Li4Ca(BO3)2", "space_group": "Pnnm", "property": "point defect", "of": {"defect": "Li on Ca's site"}, "method": {"name": "r²SCAN supercell at one k-point, searched from several starting structures in PBEsol, corrected for its size, and set against HSE06's band edges", "program": "VASP 6.6.1, with our DFT code for the band edges and the permittivity, and pydefect 0.10.1 for the correction", "known_error": "This sort of defect wasn't checked systematically, but donors' levels deeper than 0.1 eV were 0.4 eV from measured ones on average, and anion vacancies' 0.6 eV, and localised holes were up to 0.8 eV too deep; formation energies were 0.5 eV off for Schottky and Frenkel pairs, nearly all in halides, and a like calculation of neutral oxygen vacancies was 0.8 eV off."}, "notes": ["Charges from +1 to −1 were calculated, in a supercell of 104 atoms whose images lie 10.6 Å apart. There, at one mean-value k-point, away from Γ, VASP relaxed ten defect structures with PBEsol, and then, with r²SCAN, the best at each charge that the defect held. A relaxation stops, often at its first step in the second functional, once it is predicted to gain under 4 meV more in the first or 8 meV in the second, and that gain is counted. One that runs out of steps may have up to 50 meV left. The size correction (after Kumagai and Oba) uses a static permittivity of 5.6 to 11.6 by axis.", "The remaining notes are on the crystal's structure and ground state.", "The gap in r²SCAN is typically 20 to 30% too narrow, by our tests."], "caution": "Some of these results are doubtful; see the notes after them.", "values": {"host_band_gap_eV": 6.68, "stable_charges": [0, -1], "further_charges_may_be_stable": true, "transition_levels": [{"charges": "0/-1", "above_valence_band_eV": 1.85, "below_conduction_band_eV": 4.83, "kind": "hole localised at the defect"}], "formation_energy_with_fermi_level_at_valence_band_top_eV": {"0": 1.46, "-1": 3.32}, "formation_energy_with_fermi_level_in_mid_gap_eV": -0.02, "growth_for_these_energies": {"favours_the_defect": "most", "chemical_potentials_from_elements_at_0_K_eV": {"Li": -2.8, "Ca": -5.96}, "in_equilibrium_with": ["O₂ gas at 1000 K and 1 bar", "solid Li₃BO₃ from the Materials Project", "solid LiBO₂ from the Materials Project"]}, "opposite_growth": {"chemical_potentials_from_elements_at_0_K_eV": {"Li": -0.65, "Ca": -1.51}, "in_equilibrium_with": ["solid LiCaBO₃ from the Materials Project", "solid CaB₆ from the Materials Project", "solid CaO from the Materials Project"], "adds_to_formation_energy_eV": 2.29}, "unpaired_electrons": {"0": 1, "-1": 0}, "capture_of_a_carrier": {"charge_before": 0, "captures": "electron", "zero_phonon_line_eV": 4.83, "relaxation_energy_eV": 1.51, "mean_phonon_energy_meV": 92, "huang_rhys_factor": 16.4, "classical_barrier_to_nonradiative_capture_eV": 1.82, "emission_peak_if_radiative_eV": 3.31, "emission_width_at_300_K_eV": 0.9}}, "structure": {"cell": {"a": 8.055, "b": 9.211, "c": 3.464}, "sites": [["Li", "4g", 0.169, 0.4523, 0], ["Li", "4g", 0.4854, 0.8019, 0], ["Ca", "2a", 0, 0, 0], ["B", "4g", 0.2274, 0.7098, 0], ["O", "4g", 0.0711, 0.6499, 0], ["O", "4g", 0.2526, 0.8584, 0], ["O", "4g", 0.3647, 0.6188, 0]], "relaxed_in": "r²SCAN", "starting_structure": "a calculated one from the Materials Project"}, "ground_state": {"method": "r²SCAN", "program": "our DFT code", "energy_above_hull_meV_per_atom": 0, "magnetic_order": "none"}, "notes_on_the_results": {"notes": ["Aligned by the mean electrostatic potential, HSE06's valence-band top lies 0.86 eV below r²SCAN's, and its conduction-band bottom 0.32 eV above r²SCAN's, whose gap is 5.50 eV with the supercell's settings. Unless it is said below, a deep level stays put while those edges move, so its depth changes by that edge's shift.", "At the level (0/−1) the hole is localised on a single O (one with 1 B and 4 Li neighbours). Its energy is taken from the orbital that it empties, in the distorted cell with that orbital filled, since r²SCAN would spread it out, and moves with the valence-band top from r²SCAN to HSE06. It isn't known whether the defect can turn positive, since no starting structure put a second hole into the first one's distortion.", "At a charge of −1, it has 5 O at 2.11 to 2.50 Å, where Ca had 6 O at 2.32 to 2.42 Å (of which 1 O is now 2.71 Å away), and lies 0.3 Å off the site. At a charge of 0 the defect has the localised hole. 64% of its orbital is on one O, with 24% on another O nearby. The first O's bond to B, of 1.38 Å, lengthens by 0.01 Å, and its 4 bonds to Li, of 1.95 to 2.13 Å, lengthen by between 0.06 and 0.80 Å. The O moves 0.24 Å relative to those neighbours.", "At a charge of 0 the defect can capture an electron from the conduction-band bottom, which frees 4.83 eV. The atoms then move, by 2.4 amu^½ Å in mass-weighted distance, and give 1.51 eV to phonons, so the emission peaks at 3.31 eV. Of that relaxation, 0.47 eV is the correction for the cell's size, mostly for the ions' polarisation beyond it. The motion and its forces are only those within the cell. By the forces that set off that motion, the phonons' mean energy is 92 meV, and so the Huang–Rhys factor is 16. That makes the band 0.88 eV wide at half its height in the cold, and 0.90 eV at 300 K. The two states' parabolas cross 1.8 eV up, which is the classical barrier to capture without light. Any error in HSE06's gap passes into these energies. Stiff modes rule the phonons' mean energy, so the Huang–Rhys factor is a lower bound. The electron is taken from its band's edge, though by this method it first traps itself in this crystal, by 0.70 eV, which would lower the zero-phonon line by as much. In our tests in GaN, this method's emission peaks were 0.15 to 0.9 eV too low.", "By this method a hole also traps itself in the perfect crystal, by 1.09 eV, so no more than the rest of its depth binds it to the defect.", "O₂ is taken as no richer than at 1000 K and 1 bar, and all else is at 0 K. With the Fermi level less than 3.36 eV below the conduction-band bottom its energy is below zero, so it would form until it had pushed the Fermi level back.", "Only the nearest neighbours are listed, so longer bonds may be left out. HSE06 often makes so wide a gap too narrow, by a few tenths of an eV or, in the widest, by over 2 eV, so levels may lie further from one edge or both than is given, and one just inside the true gap may be missed. The edges' error also passes into the formation energies of charged states, and of those with a shallow or localised carrier."]}, "run_times": {"this_property": ["Our DFT code, r²SCAN single point (26 atoms, 40 k-points): 9 s on 4 vCPUs (Intel Xeon).", "Our DFT code, HSE06 single point with band energies (26 atoms, 24 k-points, bands at 1 k-point): 60 s on 16 vCPUs (Intel Xeon).", "Our DFT code, r²SCAN single point with band energies (26 atoms, 108 k-points, bands at 4 k-points): 11 s on 4 vCPUs (Intel Xeon).", "Our DFT code, r²SCAN DFPT Γ-point phonons, permittivity and Born charges with their ground state (26 atoms, 40 k-points, further k-points of its own for the field's response): 39 s on 16 vCPUs (AMD EPYC).", "pydefect, finite-size charge corrections, 20 runs: 2 to 5 s each on 4 vCPUs, summing to 60 s.", "Its runs, timed or not, include those on the perfect crystal, and any on an element, but not those behind its hull of competing phases."]}}